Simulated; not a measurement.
{"step": "SiH2I2* → SiH2I* + I*", "covered_by": "PF3*, 2 in the cell, or 1.8 a nm²", "face": "CoSi₂(111)", "about": "Part of a network of reactions for the thermal atomic layer deposition of CoSi2 on itself. The slab was cut from the crystal at rev-vdW-DF2's lattice (a = 5.349 Å), and is 10.7 Å thick, with its lowest 50% of atoms held and Si outermost. In rev-vdW-DF2 it had the lowest surface energy of 18 endings of 9 low-index faces that aren't polar, each in its smallest cell, at chemical potentials midway between those of the film's equilibria with its two neighbouring solids. In rev-vdW-DF2's tests of this slab with Cl, CO and an adatom, a finer k-mesh than the energies' moved an energy of adsorption by up to 0.02 eV (1.6%), a wider cell (where the site was the same) by 0.01 eV (1.2%), and more held layers by 0.09 eV (7.5%), where the percentages are of those energies' mean size.", "method": "Plane-wave PAW DFT in our DFT code. rev-vdW-DF2 made the structures and vibrations, from starts that learned potentials proposed, and r²SCAN+rVV10, optB88-vdW and RPBE are single points on those structures. optB88-vdW is close kin to rev-vdW-DF2, so their agreement shows little. RPBE has no dispersion, so it binds large fragments too weakly, to the slab and to each other. A star marks what is adsorbed. Energies are electronic, with no zero-point energy unless they say so. PET-MAD ran with D3 dispersion. The slab is Co36Si72, with its lowest 54 atoms held, in a cell of 1.12 nm² by 30 Å, with a dipole correction. Its k-mesh is 2×2 shifted for structures and 3×3 shifted for energies, which are extrapolated from a Gaussian smearing of 0.2 eV. Each energy had a search for lower electronic states. rev-vdW-DF2's also tested for a magnet, and the other methods have spin only where it found one. In a bond or a structure the slab's atoms are marked (s) and the layer's (l), and z is from the slab's highest atom under the layer alone. Atoms count as bonded within 1.22 times the sum of their covalent radii plus 0.1 Å, and hollows of different stacking aren't told apart. Wavenumbers are with the slab held still, so by the reduced mass the stretch of a bond to one of its atoms is too low, by up to about half where that atom is much the lighter. The layer is held still too, so the stretch of a heavy atom's bond to one of its light atoms can be several times too low. The layer's copies are spectators, and whatever the equation names is added to them. Every structure has that same count, which stay whole on the slab but are arranged anew, and its energy is taken against the layer alone, as its own search arranged it, which needn't be the lowest way. What is added can squeeze the spectators into the rest of a small cell, which can cost more than on a wide face at this coverage. Only a metal atom that is added, bare or in a complex, may bond to spectators, and not if one of its ligands is their like. Any other bond to one counts as another species, and so as another step. Whether such a layer would form, or last at a process's temperature, isn't tested here. Each reactant and product is at its lowest found, in a cell of its own with the whole layer. But SiH2I2* was sought by landing the free molecule, so a lower form may lie behind a barrier. A path may pass through such a form, and the values still count from the given one.", "the_layer_alone_in_rev-vdW-DF2": {"copies_by_their_bonds": {"P to 1 Co": 2}}, "search": "The learned potential PET-MAD began 18 scans and 40 guesses with the bonds half made, tried tops in 144 further arrangements of the spectators, and refined the lowest. DFT tried 2 of its lowest paths, and a lower one may exist. Moves between sites, of the spectators too, are taken to be faster than the step.", "known_errors": ["Against 15 barriers of small molecules on Ru, Rh, Ir and NiAl, derived from measurements (three are those of functionals that match molecular beams, one of them RPBE), the mean absolute error was 0.41 eV (46% of the mean size) in rev-vdW-DF2, 0.50 (55%) in r²SCAN+rVV10, 0.35 (39%) in optB88-vdW and 0.16 (18%) in RPBE. On average rev-vdW-DF2 put the 7 from the gas 0.56 eV (77%) too low, the 5 splittings on the surface 0.29 eV (31%) too low and the 3 recombinations 0.28 eV (22%) too high. In rev-vdW-DF2, 29 differences between them of over 0.2 eV (0.87 on average) were 58% off, and 86% had the right sign. So rev-vdW-DF2 missed our pass mark (0.2 eV and 25%, with differences under 50% off and 85% right in sign). RPBE met it. Trends between faces are barely tested. No measured case had a halogen, a precursor or a large ligand, or was on Mo or a silicide.", "That check is of clean faces. Among spectators only two values were checked, water's binding among O on Ru and CO's barrier to burning among O on Rh (with 0.44 of a layer, against the measured 0.5), and the mean absolute error was 0.18 eV (20% of the mean size) in rev-vdW-DF2, 0.33 (37%) in r²SCAN+rVV10, 0.18 (21%) in optB88-vdW and 0.27 (30%) in RPBE. These are too few for a pass.", "A lower arrangement may exist. A fragment that is no step's reactant has seldom had such a start.", "Of 161 random states and tops on covered faces, a search twice as long from another seed found one lower by over 0.1 eV for 29 (18%), by 1.12 eV at most, and only a higher one for 25. It found one for 1 of the 2 that had none.", "In 14 random cases with no spin in the narrower cells, VASP's r²SCAN+rVV10 gave the saddles' heights over their two ends within 0.008 eV of this program's on average (1.0% of their mean size), and 0.04 eV at worst."], "outcome": "The top is a saddle that was converged on DFT's forces, with a negative curvature along its mode. DFT relaxations from its two sides gave the structures before and after it. Those could stop at 0.05 eV/Å, so either may be a shelf and no true minimum.", "top_above_the_reactants_eV": {"covered": {"rev-vdW-DF2": 0.56, "r²SCAN+rVV10": 0.6, "optB88-vdW": 0.65, "RPBE": 0.64, "range": "0.09 eV, 15% of their mean size (0.09 eV without RPBE)"}, "clean": {"rev-vdW-DF2": 0.34, "r²SCAN+rVV10": 0.24, "optB88-vdW": 0.46, "RPBE": 0.57}}, "top_above_the_free_molecule_eV": {"covered": {"rev-vdW-DF2": -0.1, "r²SCAN+rVV10": -0.06, "optB88-vdW": -0.15, "RPBE": 0.9, "range": "1.05 eV, 347% of their mean size (0.09 eV without RPBE)", "signs": "differ, but only by RPBE's"}, "clean": {"rev-vdW-DF2": -0.19, "r²SCAN+rVV10": -0.29, "optB88-vdW": -0.17, "RPBE": 0.8}}, "top_above_the_products_eV": {"covered": {"rev-vdW-DF2": 1.66, "r²SCAN+rVV10": 2.02, "optB88-vdW": 1.54, "RPBE": 1.49, "range": "0.53 eV, 32% of their mean size (0.48 eV without RPBE)"}, "clean": {"rev-vdW-DF2": 1.67, "r²SCAN+rVV10": 1.81, "optB88-vdW": 1.61, "RPBE": 1.6}}, "reaction_energy_eV": {"covered": {"rev-vdW-DF2": -1.1, "r²SCAN+rVV10": -1.42, "optB88-vdW": -0.89, "RPBE": -0.85, "range": "0.57 eV, 54% of their mean size (0.53 eV without RPBE)", "signs": "agree"}, "clean": {"rev-vdW-DF2": -1.33, "r²SCAN+rVV10": -1.57, "optB88-vdW": -1.15, "RPBE": -1.03}}, "rise_of_the_top_from_the_clean_face_eV": {"rev-vdW-DF2": 0.09, "r²SCAN+rVV10": 0.23, "optB88-vdW": 0.02, "RPBE": 0.09, "range": "0.21 eV, 195% of their mean size (0.21 eV without RPBE)", "signs": "too near zero to tell"}, "rates": {"about": "By transition-state theory, at kT/h over the highest in free energy of the top and the two sides, with no tunnelling, diffusion or count of equivalent paths. Where two fragments meet, a constant is per site, and is to be multiplied by both coverages. The adsorbate's atoms vibrate harmonically on a rigid slab, with imaginary modes and those under 50 cm⁻¹ raised to that, which understates the entropy of what is loosely bound. They leave out the layer's own vibrations and the entropy of its arrangements.", "°C": [200, 300, 400], "forward": {"rev-vdW-DF2_zero_point_change_to_the_top_eV": -0.04, "rev-vdW-DF2_prefactor_over_the_top_at_300_°C_per_s": "1.5e+12", "log10_rate_constant_per_s": {"rev-vdW-DF2": [6.6, 7.6, 8.3], "r²SCAN+rVV10": [6.2, 7.3, 8.0], "optB88-vdW": [5.7, 6.8, 7.6], "RPBE": [5.8, 6.9, 7.7], "range": [0.9, 0.8, 0.7], "range_without_RPBE": [0.9, 0.8, 0.7]}}, "backward": {"rev-vdW-DF2_zero_point_change_to_the_top_eV": -0.03, "rev-vdW-DF2_prefactor_over_the_top_at_300_°C_per_s": "2.7e+12", "log10_rate_constant_per_s": {"rev-vdW-DF2": [-5.0, -1.9, 0.2], "r²SCAN+rVV10": [-8.8, -5.1, -2.5], "optB88-vdW": [-3.7, -0.9, 1.1], "RPBE": [-3.2, -0.4, 1.5], "range": [5.6, 4.7, 4.0], "range_without_RPBE": [5.1, 4.2, 3.6]}}, "from_the_gas": {"about": "Of an ideal gas that is trapped at every collision, and then either leaves or takes this step, on 15 sites a nm². It assumes a free way to where the path begins, which may be a ready hole in the layer, so the real chance may be orders of magnitude lower.", "collisions_per_site_and_s_at_10_Pa": [4800.0, 4400.0, 4000.0], "log10_chance_per_collision_if_the_way_in_is_free": {"rev-vdW-DF2": [-3.8, -3.8, -3.8], "r²SCAN+rVV10": [-4.2, -4.2, -4.1], "optB88-vdW": [-3.2, -3.3, -3.4], "RPBE": [-14.4, -12.6, -11.3], "range": [11.2, 9.3, 7.9], "range_without_RPBE": [1.0, 0.9, 0.7]}}}, "in_rev-vdW-DF2": {"apart": {"SiH2I2*": "no bond to the slab", "I*": "I to 1 Co and 1 Si", "SiH2I*": "Si to 1 Co and 1 Si"}, "along_the_path": {"before": {"eV_against_the_top_on_the_structures_mesh": -0.39, "parting_Si2–I5_Å": 2.48, "bonded": "no bond to the slab"}, "top": {"eV_against_the_top_on_the_structures_mesh": 0.0, "parting_Si2–I5_Å": 2.67, "bonded": "I to 1 Si"}, "after": {"eV_against_the_top_on_the_structures_mesh": -1.43, "parting_Si2–I5_Å": 3.85, "bonded": "Si to 1 Co and 2 Si; I to 1 Co and 2 Si"}}, "at_the_top": {"bonds_to_the_slab_Å": {"I5–Si(s)": [2.83]}, "own_bonds_Å": {"I1–Si2": 2.49, "Si2–H3": 1.52, "Si2–H4": 1.49, "Si2–I5": 2.67}, "bader_charge_e": -0.04, "bader_charges_e": {"I1": -0.46, "Si2": 1.93, "H3": -0.6, "H4": -0.61, "I5": -0.3}, "work_function_eV": {"the_layer_alone": 5.28, "with_it": 5.23}, "wavenumbers_cm-1": "97i 16 21 26 65 82 92 200 298 442 599 727 808 1860 2141", "to_the_nearest_spectators_Å": ["I1–F(l) 3.65", "I1–F(l) 4.33"], "structure_Å": "I1 0.00 0.00 4.30; Si2 -1.33 1.09 2.51; H3 -0.20 1.44 1.56; H4 -1.96 2.33 3.05; I5 -3.49 -0.45 2.73; Si(s) -4.19 -0.83 0.01; F(l) 2.22 -2.36 2.61; F(l) 3.35 2.16 2.60"}}, "notes": ["In RPBE the reactant lies above the free molecule at this structure, so barriers and rates from that state mean little there."], "doubts": ["The barrier to getting through the layer from the gas has no estimate here, and may be what limits this step."], "run_times": ["a search for a fragment's layers with the learned potential PET-MAD (144 atoms): 6,274 s on 16 vCPUs (AMD EPYC).", "anneals by molecular dynamics, and relaxations with a learned potential, and not DFT (116 atoms): 152 s on one shared H100.", "relaxations with a learned potential, and not DFT (116 atoms): 1 s on one shared H100.", "rev-vdW-DF2 relaxation of a slab in our DFT code, 3 runs (116 atoms): 48 to 92 s each on 16 vCPUs (AMD EPYC).", "rev-vdW-DF2 single point on a slab in our DFT code, with a search for lower electronic states, 4 runs (116 to 121 atoms): 32 to 415 s each on 16 vCPUs (AMD EPYC).", "a search for a fragment's poses with the learned potential PET-MAD (113 atoms): 597 s on 16 vCPUs (AMD EPYC).", "a search for a step's saddles with the learned potential PET-MAD, 2 runs (113 to 121 atoms): 3,141 to 3,750 s each on 16 vCPUs (AMD EPYC).", "a search for a fragment's poses among spectators with the learned potential PET-MAD (121 atoms): 593 s on 16 vCPUs (Intel Xeon).", "rev-vdW-DF2 search for a saddle and its ends in our DFT code, with the learned potential PET-MAD choosing the steps (121 atoms): 1,173 s on 16 vCPUs (Intel Xeon).", "r²SCAN+rVV10 single point on a slab in our DFT code, with a search for lower electronic states, 2 runs (116 to 121 atoms): 388 to 508 s each on 16 vCPUs (AMD EPYC, Intel Xeon).", "optB88-vdW single point on a slab in our DFT code, with a search for lower electronic states, 2 runs (116 to 121 atoms): 61 to 78 s each on 16 vCPUs (AMD EPYC).", "RPBE single point on a slab in our DFT code, with a search for lower electronic states, 2 runs (116 to 121 atoms): 74 to 181 s each on 16 vCPUs (AMD EPYC, Intel Xeon).", "rev-vdW-DF2 force constants of an adsorbate by finite differences in our DFT code (121 atoms): 629 s on 16 vCPUs (Intel Xeon)."]}